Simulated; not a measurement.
{"formula": "BaMgS2", "space_group": "Cmcm", "property": "infrared spectrum", "method": {"name": "r²SCAN+rVV10, from the harmonic vibrations at Γ and the Born charges, with the response to a field in r²SCAN", "program": "dft", "known_error": "In our tests of r²SCAN on 200 measured infrared and Raman lines of 41 crystals, half of the frequencies were within 1.6% and nine in ten within 7%, soft ones worst, but no intensity was compared with a measurement."}, "notes": ["By symmetry, the optical modes are 3Ag + 3B1g + 3B3g, seen in Raman spectra alone; 4B1u + 4B2u + 3B3u, seen in infrared spectra alone; and Au, seen in neither.", "Only a few kinds of bond are examined in naming a mode's motion, so it may also stretch others.", "The lines are at their harmonic, transverse frequencies, and a negative one is imaginary. Stability away from Γ wasn't calculated. Intensities are areas, averaged over directions and for a mole of the formula as it's written. A relative one has the largest as 100, and is null where symmetry forbids the line. Brackets give the direction of the field that is absorbed. Only the main shares of the kinetic energy are given.", "The remaining notes are on the crystal's structure and ground state.", "The gap in r²SCAN+rVV10 is typically 20 to 30% too narrow, by our tests."], "caution": "Some of these results are doubtful; see the notes after them.", "values": {"infrared_active_lines": 11, "strongest_line_cm-1": null, "as_calculated_for_the_unstable_structure": {"strongest_line_cm-1": 338, "its_intensity_km_per_mol": 360, "total_intensity_km_per_mol": 1550, "highest_polar_longitudinal_frequency_cm-1": 448, "lines": [{"frequency_cm-1": -35, "symmetry": "B1u (∥ c)", "relative_intensity": 23, "raman_active": false, "kinetic_energy": "S 79%, Ba 19%"}, {"frequency_cm-1": 64, "symmetry": "B3g", "relative_intensity": null, "raman_active": true, "kinetic_energy": "Ba 88%"}, {"frequency_cm-1": 80, "symmetry": "B1g", "relative_intensity": null, "raman_active": true, "kinetic_energy": "Ba 97%"}, {"frequency_cm-1": 90, "symmetry": "Ag", "relative_intensity": null, "raman_active": true, "kinetic_energy": "Ba 91%"}, {"frequency_cm-1": 121, "symmetry": "B3u (∥ a)", "relative_intensity": 9, "raman_active": false, "kinetic_energy": "S 35%, Mg 35%, Ba 30%"}, {"frequency_cm-1": 125, "symmetry": "B3g", "relative_intensity": null, "raman_active": true, "kinetic_energy": "S 86%"}, {"frequency_cm-1": 134, "symmetry": "B1g", "relative_intensity": null, "raman_active": true, "kinetic_energy": "S 49%, Mg 48%"}, {"frequency_cm-1": 137, "symmetry": "Au", "relative_intensity": null, "raman_active": false, "kinetic_energy": "S 100%"}, {"frequency_cm-1": 142, "symmetry": "B2u (∥ b)", "relative_intensity": 37, "raman_active": false, "kinetic_energy": "S 46%, Ba 38%, Mg 16%"}, {"frequency_cm-1": 145, "symmetry": "B1u (∥ c)", "relative_intensity": 0, "raman_active": false, "kinetic_energy": "Mg 46%, S 41%"}, {"frequency_cm-1": 160, "symmetry": "B3u (∥ a)", "relative_intensity": 42, "raman_active": false, "kinetic_energy": "S 88%"}, {"frequency_cm-1": 166, "symmetry": "B1u (∥ c)", "relative_intensity": 39, "raman_active": false, "kinetic_energy": "S 90%"}, {"frequency_cm-1": 200, "symmetry": "Ag", "relative_intensity": null, "raman_active": true, "kinetic_energy": "S 81%"}, {"frequency_cm-1": 234, "symmetry": "B2u (∥ b)", "relative_intensity": 24, "raman_active": false, "kinetic_energy": "S 90%"}, {"frequency_cm-1": 276, "symmetry": "B2u (∥ b)", "relative_intensity": 39, "raman_active": false, "kinetic_energy": "S 74%, Mg 26%"}, {"frequency_cm-1": 289, "symmetry": "B3g", "relative_intensity": null, "raman_active": true, "kinetic_energy": "Mg 95%", "motion": "stretches Mg–S"}, {"frequency_cm-1": 338, "symmetry": "B3u (∥ a)", "relative_intensity": 100, "raman_active": false, "kinetic_energy": "Mg 52%, S 48%", "motion": "stretches Mg–S"}, {"frequency_cm-1": 343, "symmetry": "B1g", "relative_intensity": null, "raman_active": true, "kinetic_energy": "Mg 51%, S 49%", "motion": "stretches Mg–S"}, {"frequency_cm-1": 359, "symmetry": "Ag", "relative_intensity": null, "raman_active": true, "kinetic_energy": "Mg 83%", "motion": "stretches Mg–S"}, {"frequency_cm-1": 364, "symmetry": "B1u (∥ c)", "relative_intensity": 64, "raman_active": false, "kinetic_energy": "S 61%, Mg 39%", "motion": "stretches Mg–S"}, {"frequency_cm-1": 416, "symmetry": "B2u (∥ b)", "relative_intensity": 53, "raman_active": false, "kinetic_energy": "S 62%, Mg 38%", "motion": "stretches Mg–S"}]}}, "structure": {"cell": {"a": 4.136, "b": 14.124, "c": 7.123}, "sites": [["Ba", "4c", 0, 0.3798, 0.25], ["Mg", "4c", 0, 0.1153, 0.25], ["S", "4a", 0, 0, 0], ["S", "4c", 0, 0.7077, 0.25]], "relaxed_in": "r²SCAN+rVV10", "starting_structure": "a calculated one, made by putting other elements into a structure from the Materials Project or the Crystallography Open Database and relaxing it with the learned potential PET-OMat"}, "ground_state": {"method": "r²SCAN+rVV10", "program": "dft", "energy_above_hull_meV_per_atom": 23, "magnetic_order": "none"}, "notes_on_the_results": {"notes": ["No line or strength counts as a value, since the structure is unstable.", "The Born charges, as means over directions and each element's atoms, are 2.61 for Ba, 1.93 for Mg and −2.27 for S. A line's dipole needn't follow from the mean Born charges, since their principal values run from −2.66 to −1.75 for S.", "An imaginary frequency means that in r²SCAN+rVV10 the crystal would distort along that vibration. Moving the atoms along the vibration at 35i cm⁻¹ would lower the space group to Cmc2_1.", "The remaining notes are on the crystal's structure and ground state.", "Another structure of this formula, one from OQMD in space group Pmmn, lies 5 meV per atom below the crystal."]}, "run_times": {"this_property": ["r²SCAN+rVV10 finite-difference Γ-point phonons with their ground state (8 atoms, 80 k-points): 30 s on 16 vCPUs (Intel Xeon).", "r²SCAN DFPT permittivity and Born charges with their ground state (8 atoms, 80 k-points, further k-points of its own for the field's response): 13 s on 4 vCPUs (AMD EPYC 9R45).", "Together these used 8.9 vCPU-minutes."]}}